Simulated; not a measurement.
{"formula": "BaIr2O6", "space_group": "P-31m", "property": "relaxed structure and formation energy", "method": {"name": "r²SCAN", "program": "our DFT code", "known_error": "On oxides and halides in our tests, it missed measured formation enthalpies by 0.07 eV per atom and volumes by 1% on average. Its competing phases and elements may have used any of our builds. Put on one zero, their energies agreed within 0.13 meV per atom in nine of ten, but about one magnetic run in fifty ended in another state."}, "notes": ["A learned potential took the relaxation's first steps, and DFT finished it. No distortion of lower symmetry was looked for, except any that an order of spins or orbitals brings, so the crystal may be unstable against one.", "The values with spin–orbit coupling rest on a further run, with no atom moved and the spins started along c. All the others leave it out. In our tests on six compounds, our DFT code and VASP differed by 0.01 eV per atom on average in the coupling's effect on the formation energy.", "The hull is built from a list of measured and predicted phases of these elements, in the same method. Most of those were relaxed by a learned potential and then loosely by DFT, which in a few left the potential's cell as it was.", "In our tests the cohesive energies of 22 transition metals missed by 0.4 eV per atom on average, and a compound carries its elements' errors in proportion.", "The formation energy is relative to bcc Ba, fcc Ir and O₂ molecules.", "Without a U, r²SCAN can turn an insulating oxide or halide with moments into a metal.", "r²SCAN can give a metal moments that are too large, or that the real one lacks, and can choose the wrong order."], "caution": "Some of these results are doubtful; see the notes after them.", "structure": {"cell": {"a": 5.315, "c": 5.555}, "sites": [["Ba", "1a", 0, 0, 0], ["Ir", "2d", "1/3", "2/3", 0.5], ["O", "6k", 0.3949, 0, 0.3065]], "relaxed_in": "r²SCAN", "before_relaxation": {"source": "a calculated one from the Open Quantum Materials Database", "space_group": "P-31m", "cell": {"a": 5.356, "c": 5.458}, "sites": [["Ba", "1a", 0, 0, 0], ["Ir", "2d", "1/3", "2/3", 0.5], ["O", "6k", 0.3949, 0, 0.3015]]}}, "values": {"formation_energy_eV_per_atom": -1.409, "energy_above_hull_meV_per_atom": 21, "cohesive_energy_eV_per_atom": 5.11, "band_gap_eV": 0.0, "states_at_fermi_level_per_eV_per_atom": 0.1, "unenhanced_sommerfeld_coefficient_mJ_per_K2_per_mol_of_atoms": 0.24, "density_g_per_cm3": 7.55, "volume_Å3_per_atom": 15.1, "magnetic_order": "antiferromagnetic", "kind_of_order_is_decided_in_this_method": true, "net_moment_μB_per_formula_unit": 0.0, "formation_energy_with_spin_orbit_eV_per_atom": -1.451, "band_gap_with_spin_orbit_eV": 0.0, "states_at_fermi_level_with_spin_orbit_per_eV_per_atom": 0.03, "dimensions_of_bonding": 3, "is_polar": false, "nearest_neighbours_Å": {"Ir–O": 1.95, "Ba–O": 2.7}, "neighbours": {"Ba": "6 O at 2.70 Å [BaO₆ octahedron, angles 85 to 95°; 6 more O at 3.64 Å]", "Ir": "6 O at 1.95 Å [IrO₆ octahedron, angles 77 to 100°]", "O": "2 Ir at 1.95 Å (103° apart) and 1 Ba at 2.70 Å"}, "shortest_distances_of_other_pairs_Å": {"Ir–Ir": 3.07}, "lowest_mixture_of_other_formulas": [{"formula": "Ba4Ir6O19", "space_group": "I23", "share_of_atoms": 0.604, "formation_energy_eV_per_atom": -1.574, "structure_is_by_analogy": true}, {"formula": "Ba2Ir7O18", "space_group": "P-1", "share_of_atoms": 0.375, "formation_energy_eV_per_atom": -1.274, "structure_is_by_analogy": true}, {"formula": "O2", "space_group": "C2/m", "share_of_atoms": 0.021, "formation_energy_eV_per_atom": -0.028, "structure_is_from": "the Materials Project"}], "energy_above_that_mixture_meV_per_atom": 21}, "notes_on_the_results": {"notes": ["The states at the Fermi level are averaged over about 0.1 eV. Its bands overlap so little that this average may be what gives it most of them, so they and the Sommerfeld coefficient are only rough.", "Through its 6 O, Ba shares corners with 12 Ir. Through its 6 O, Ir shares edges with 3 Ir, and corners with 6 Ba.", "Another structure of this formula, one from the Materials Project in space group R3, lies 24 meV per atom above the crystal.", "The relaxed crystal is itself among the listed phases, one from OQMD.", "Any gap is under 0.05 eV, as the valence and conduction bands touch or nearly do. They are at most 0.04 eV apart.", "With spin–orbit coupling it has no gap, as the valence and conduction bands touch.", "The moments vanish in a run with spin–orbit coupling, so the magnetic order that is given may exist only without it."]}, "run_times": {"relaxation_and_ground_state": ["The learned potential PET-MAD, first guess at the structure, which DFT may not use (9 atoms): 17 s on 4 vCPUs (Intel Xeon).", "Our DFT code, r²SCAN single point, 9 runs (9 atoms): from 8 s (81 k-points, spin-polarised) to 19 s (294 k-points, spin-polarised, light settings) on 4 vCPUs (AMD EPYC), summing to 1.8 min.", "Our DFT code, r²SCAN single point, 7 runs (18 atoms, spin-polarised): from 4 s (147 k-points, light settings) to 13 s (162 k-points, light settings) on 16 vCPUs, summing to 65 s.", "Our DFT code, r²SCAN relaxation, 3 runs: from 5 s (9 atoms, 7×7×7 k-mesh, 7 steps) to 10 s (18 atoms, 196 k-points, spin-polarised, 5 steps) on 16 vCPUs (AMD EPYC), summing to 22 s.", "Our DFT code, r²SCAN single point with band energies, 3 runs (18 atoms, 500 k-points, spin-polarised): from 9 s (bands at 4 k-points) to 20 s (bands at 126 k-points) on 16 vCPUs (AMD EPYC), summing to 41 s.", "Our DFT code, r²SCAN single point with density of states (18 atoms, 75 k-points, 600-point k-mesh for the density of states, spin-polarised): 18 s on 16 vCPUs (AMD EPYC).", "Our DFT code, r²SCAN+SOC single point with density of states, 2 runs (18 atoms, 75 k-points, 600-point k-mesh for the density of states): 2.3 to 2.5 min each on 16 vCPUs (AMD EPYC).", "Our DFT code, r²SCAN+SOC single point with density of states (18 atoms, 75 k-points, 600-point k-mesh for the density of states): 2.6 min on 32 vCPUs (AMD EPYC).", "Our DFT code, r²SCAN+SOC single point with band energies, 2 runs (18 atoms, 75 k-points): 2.5 min (bands at 9 k-points) and 4.5 min (with a search for the band edges over many further k-points) on 16 vCPUs (Intel Xeon).", "Together these used 5.3 vCPU-hours."]}}